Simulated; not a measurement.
{"formula": "La2In5Ga", "space_group": "Amm2", "property": "orbital make-up of the electronic states", "method": {"name": "r²SCAN, with Löwdin's projections of the states", "program": "our DFT code", "known_error": "In our tests on 61 crystals, our DFT code and VASP agreed within 0.05 eV on a centre and 1 point on a share nine times in ten, but another choice of orbitals often changes a share by 10 to 60% of itself, and typically moves a centre by 0.1 eV, or by 0.3 for an early metal's d and 0.7 for a metal's p."}, "notes": ["Our DFT code projects the states on free atoms' orbitals, made orthogonal by Löwdin's method, and our own script averages over energy, so counts and shares are approximate.", "A shell's centre is the mean energy of the middle 80% of its filled states, over all its element's atoms, and its marks are the means around their 10% and 90% points. Its count includes its share of the bonds, so a formally empty shell has one too.", "Energies are from the Fermi level, and states are counted down to −12 eV, or −17 for La 5d, In 5s, In 5p, Ga 4s and Ga 4p. A shell may have gaps between its marks, so its centre is a mean and needn't be a level. Weight in a distant band can pull a mark far out, and the centre too.", "Densities of states are of both spins, and are converged to about 5%, except beside narrow peaks and in dips. Those at the Fermi level are averaged over about 0.1 eV, so beside a steep edge they take in its tail.", "The rest of the states lies in shells that aren't named, such as most elements' outer s, or in no orbital, as between the atoms. Most metals' empty p shells aren't projected on, so their neighbours' counts and shares take in part of that weight.", "The d shell of La is wide enough to take in part of the neighbours' states, so its weight in the filled states and at the Fermi level can be too high.", "The f shell of La is empty in the free atom, so its count is mixed in from other states, and its weight in the filled states and at the Fermi level depends much on the projection.", "These states are calculated without spin–orbit coupling, which would split In 5p."], "values": {"filled_shells": {"La 5d": {"electrons_per_atom": 2.3, "centre_eV": -2.07, "lower_mark_eV": -5.5, "upper_mark_eV": -0.4}, "La 4f": {"electrons_per_atom": 0.1, "centre_eV": -1.2, "lower_mark_eV": -3.8, "upper_mark_eV": -0.2}, "In 5s": {"electrons_per_atom": 1.1, "centre_eV": -5.25, "lower_mark_eV": -8.5, "upper_mark_eV": -2.0}, "In 5p": {"electrons_per_atom": 1.9, "centre_eV": -2.78, "lower_mark_eV": -7.2, "upper_mark_eV": -0.6}, "Ga 4s": {"electrons_per_atom": 1.2, "centre_eV": -5.63, "lower_mark_eV": -8.7, "upper_mark_eV": -2.2}, "Ga 4p": {"electrons_per_atom": 1.9, "centre_eV": -2.57, "lower_mark_eV": -6.8, "upper_mark_eV": -0.6}}, "states_at_the_fermi_level_per_eV_per_atom": 0.34, "mean_states_per_eV_per_atom_in_ranges_from_the_fermi_level": {"−1.5 to 0 eV": 0.58, "−0.3 to 0 eV": 0.35, "0 to 0.3 eV": 0.32, "0 to 1.5 eV": 0.52}, "shares_at_the_fermi_level_percent": {"In 5p": 41, "La 5d": 34, "Ga 4p": 8, "La 4f": 7, "In 5s": 6, "Ga 4s": 1, "the rest": 3}, "states_at_the_fermi_level_per_eV_per_atom_of_its_element": {"La 5d": 0.47, "La 4f": 0.094, "In 5s": 0.031, "In 5p": 0.22, "Ga 4s": 0.032, "Ga 4p": 0.22}}, "structure": {"cell": {"a": 4.962, "b": 6.926, "c": 12.24}, "sites": [["La", "2a", 0, 0, 0], ["La", "2b", 0.5, 0, 0.3451], ["In", "2a", 0, 0, 0.5248], ["In", "4d", 0, 0.2245, 0.7508], ["In", "4e", 0.5, 0.2276, 0.6039], ["Ga", "2b", 0.5, 0, 0.8181]], "relaxed_in": "r²SCAN", "starting_structure": "a calculated one from the Open Quantum Materials Database"}, "ground_state": {"method": "r²SCAN", "program": "our DFT code", "energy_above_hull_meV_per_atom": 28, "magnetic_order": "none"}, "notes_on_the_results": {"notes": ["Within 1.5 eV of the Fermi level the density of states, per eV and atom and averaged over about 0.1 eV, is highest (0.83) at the upper end of that range. Within 1.5 eV of the Fermi level it is lowest (0.30) at +0.35 eV."]}, "run_times": {"this_property": ["Our DFT code, r²SCAN single point with density of states (8 atoms, 252 k-points, 1,573-point k-mesh for the density of states): 38 s on 16 vCPUs (AMD EPYC)."]}}